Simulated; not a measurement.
{"formula": "Tm2Ru2O7", "space_group": "Fd-3m", "property": "effective masses", "method": {"name": "r²SCAN without spin–orbit coupling or phonons, as the bare bands' conductivity masses, averaged over each edge's carriers at 300 K", "program": "Our DFT code and BoltzTraP2 26.3.1", "known_error": "We have no test on magnets, whose masses depend strongly on the functional."}, "notes": ["The distance to the next band is the least at one k-point, among the states within 0.1 eV of the edge.", "The masses are averaged over magnetic domains.", "Real 4f levels, which are left out, can lie within the gap, and then take the place of a band edge.", "The moments are held in their order, which a real crystal may have lost at 300 K. Another order, even of nearly the same energy, can halve or double a heavy mass.", "The remaining notes are on the crystal's structure and ground state.", "Tm is calculated as trivalent, with its 4f electrons held in the core, so their moment and levels are left out. Its PAW file is pslibrary's, regenerated with an added f projector that was set by agreement with VASP.", "Tm's empty 4f level may really lie below the conduction band, and narrow the gap.", "r²SCAN can choose the wrong magnetic order, or give one to a crystal that really has none."], "caution": "Some of these results are doubtful; see the notes after them.", "values": {"electron_mass_mₑ": 1.3, "electron_density_of_states_mass_mₑ": 1.2, "effective_density_of_conduction_states_at_300_K_per_cm3": 3.2e+19, "distance_to_the_next_conduction_band_of_its_spin_eV": 0.28, "hole_mass_mₑ": 2.0, "hole_density_of_states_mass_mₑ": 1.9, "effective_density_of_valence_states_at_300_K_per_cm3": 6.4e+19, "distance_to_the_next_valence_band_of_its_spin_eV": 0.02}, "structure": {"origin_choice": 2, "cell": {"a": 10.048}, "sites": [["Tm", "16c", 0, 0, 0], ["Ru", "16d", 0.5, 0.5, 0.5], ["O", "8a", 0.125, 0.125, 0.125], ["O", "48f", 0.4109, 0.125, 0.125]], "relaxed_in": "r²SCAN", "starting_structure": "a calculated one from the Materials Project"}, "ground_state": {"method": "r²SCAN", "program": "our DFT code", "energy_above_hull_meV_per_atom": 0, "magnetic_order_without_4f_moments": "antiferromagnetic", "kind_of_order_is_decided_in_this_method": false}, "notes_on_the_results": {"notes": ["The gap of these bands, 0.12 eV, is well under HSE06's, 1.56, but HSE06 can overstate the gaps of such compounds, so either may be the nearer.", "The real crystal may be a metal, without these band edges.", "The magnetic cell is twice as large as the crystal's primitive cell. That folds the bands, so the next band can be the same one, brought from another wavevector.", "The remaining notes are on the crystal's structure and ground state.", "The magnetic order is undecided, since the states that were compared may fill their orbitals differently.", "In its magnetic order, a distortion shifts atoms by up to 0.02 Å, which is averaged out in the structure that is given.", "Without a U, the gap in r²SCAN of a compound with moments on an open d shell can be several times too narrow.", "The ground state leaves out spin–orbit coupling, which is strong on Ru, and can change or remove the moments, and with them the order and any gap."]}, "run_times": {"this_property": ["Our DFT code, r²SCAN single point with band energies, 5 runs (44 atoms, 72 k-points, spin-polarised): from 44 s (bands at 18 k-points) to 6.6 min (bands at 320 k-points) on 16 vCPUs (AMD EPYC), summing to 18 min.", "BoltzTraP2, band interpolation and Boltzmann transport (44 atoms, 12 bands, 168 irreducible k-points): 4 s on 4 vCPUs (Intel Xeon).", "Together these used 4.9 vCPU-hours."]}}